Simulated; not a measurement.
{"formula": "C", "space_group": "P6_3/mmc", "property": "relaxed structure and ground state", "method": {"name": "vdW-DF-cx", "program": "VASP 6.6.1", "in_general": "The crystal is relaxed with density functional theory in VASP, a plane-wave PAW code, using vdW-DF-cx, a nonlocal van der Waals functional, with spin. DFT starts from a learned potential's guess (PET-MAD or PET-OMat) where that lies near the starting structure, and from the starting structure too where the guess goes far. A few collinear magnetic orders are tried wherever a moment survives, and the relaxation keeps the starting symmetry unless such an order lowers it. All this is at 0 K, for perfectly ordered crystals, without zero-point energy, spin–orbit coupling or a Hubbard U. VASP gives the energies, forces and stresses, and our own optimiser moves the atoms and the cell, with the stress corrected for the finite cutoff."}, "structure": {"cell": {"a": 2.467, "c": 6.577}, "sites": [["C", "2b", 0, 0, 0.25], ["C", "2c", "1/3", "2/3", 0.25]], "relaxed_in": "vdW-DF-cx", "starting_structure": "a measured one from the Crystallography Open Database", "before_relaxation": {"space_group": "P6_3/mmc", "cell": {"a": 2.464, "c": 6.711}, "sites": [["C", "2b", 0, 0, 0.25], ["C", "2c", "1/3", "2/3", 0.25]]}}, "values": {"volume_Å3_per_atom": 8.66, "density_g_per_cm3": 2.3, "formation_energy_eV_per_atom": 0.0, "band_gap_eV": 0.0, "magnetic_order": "none"}, "measured": ["Measured at an unlisted temperature: a = 2.464 Å and c = 6.711 Å (Trucano and Chen, Nature, 1975; COD 9011577). The relaxed volume is 1.8% smaller."], "notes_on_the_results": {"notes": ["Relaxed C: space group P6_3/mmc, 4 atoms in the primitive cell, 8.66 Å³ per atom, 2.30 g/cm³", "Neighbours: C1 has 3 C at 1.42 Å. C2 has 3 C at 1.42 Å.", "The strongest bonds, judged by their lengths, form layers, and the shortest contact between those is C–C at 3.29 Å.", "DFT ends in this structure both from the starting structure and from a learned potential's guess.", "Formation energy: 0.000 eV per atom, from graphite (space group P6_3/mmc).", "Magnetism: no moments survive from a start with parallel spins.", "Band gap (vdW-DF-cx): none, as the valence and conduction bands overlap, by at least 0.04 eV. The density of states at the Fermi level, averaged over about 0.1 eV, is under 0.02 per eV per atom."]}, "run_times": {"this_calculation": ["VASP, vdW-DF-cx single point, 2 runs (4 atoms, 192 k-points, spin-polarised, light settings): 10 s each on 16 vCPUs (AMD EPYC).", "The learned potential PET-OMat, finite-difference Hessian to precondition DFT's relaxation, 5 runs (4 atoms): 9 to 10 s each on 4 vCPUs (AMD EPYC), summing to 49 s.", "VASP, vdW-DF-cx relaxation, 5 runs (4 atoms): from 18 s (147 k-points, 3 steps) to 53 s (3,872 k-points, 3 steps) on 16 vCPUs (AMD EPYC), summing to 3.0 min.", "VASP, vdW-DF-cx single point with band energies (4 atoms, 845 k-points, bands at 1,042 k-points): 37 s on 16 vCPUs (Intel Xeon).", "Together these used 66 vCPU-minutes."]}}